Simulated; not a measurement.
{"formula": "InTiVBr6", "space_group": "C2", "property": "band gap", "method": {"name": "HSE06, without phonons or spin–orbit coupling", "program": "dft", "known_error": "In our tests on 44 magnetic insulators of 3d metals, HSE06 missed the measured gap, mostly an edge of absorption, by 0.7 eV on average, and was usually too wide."}, "notes": ["The least direct gap is taken within one spin.", "HSE06's band edges were sought on its k-mesh, at points where the ground state's bands lie at or near their edges, and where its own levels pointed to a narrower gap. So a place that symmetry doesn't fix is usually taken from those bands, and is only rough.", "HSE06 can hold up moments and open a false gap in a compound that is really a metal, as many with one d electron or a mixed valence are.", "HSE06 with spin–orbit coupling isn't set up here for magnets.", "Spin–orbit coupling, which is left out, may change this gap.", "Coordinates of k are in the reciprocal axes of the conventional cell.", "The remaining notes are on the crystal's structure and ground state.", "The crystal's structure is within 0.1 Å of space group P312.", "r²SCAN+U+rVV10 can choose the wrong magnetic order, or give one to a crystal that really has none.", "With a U, an order of the d orbitals can distort a crystal far more than it really does."], "caution": "The crystal's structure or ground state is in some doubt; see the notes after the results.", "values": {"band_gap_eV": 1.85, "gap_type": "indirect", "valence_top_at": "zone-boundary point k = (0, 1, 0)", "conduction_bottom_at": "zone-boundary point k = (0.5, 0.5, −0.5)", "least_direct_gap_eV": 2.0, "least_direct_gap_at": "near k = (0.52, 0.06, 0.03)", "band_gap_with_spin_orbit_eV": null, "sizes_of_the_largest_moments_within_atomic_spheres_μB": {"V": 2.58, "Ti": 0.9}}, "structure": {"cell": {"a": 6.797, "b": 11.768, "c": 6.937, "beta": 90.1}, "sites": [["In", "2a", 0, 0, 0], ["Ti", "2b", 0, 0.3348, 0.5], ["V", "2b", 0, 0.67, 0.5], ["Br", "4c", 0.1298, 0.5002, 0.715], ["Br", "4c", 0.1816, 0.1887, 0.7151], ["Br", "4c", 0.189, 0.8164, 0.7196]], "relaxed_in": "r²SCAN+U+rVV10 (U = 1.4 eV on Ti and 1 eV on V)", "starting_structure": "a calculated one from the Alexandria database"}, "ground_state": {"method": "r²SCAN+U+rVV10", "program": "dft", "energy_above_hull_meV_per_atom": 40, "band_gap_eV": 1.01, "magnetic_order": "ferromagnetic", "kind_of_order_is_decided_in_this_method": false}, "notes_on_the_results": {"notes": ["Both edges belong to the majority spin.", "The remaining notes are on the crystal's structure and ground state.", "The crystal's relaxation began in space group P312 with 9 atoms in the primitive cell, and didn't keep that symmetry.", "The magnetic order is undecided, since the lowest states are too close to rank with confidence.", "The gap depends on the order: in r²SCAN+U+rVV10 and on the same k-points, another state, with opposed spins and no net moment, has a gap that is 0.19 eV wider."]}, "run_times": {"this_property": ["HSE06 single point with band energies (9 atoms, 3×3×3 k-mesh, bands at 6 k-points, spin-polarised): 72 s on 16 vCPUs (Intel Xeon)."]}}